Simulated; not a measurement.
{"formula": "CaVMoO6", "space_group": "Cc", "property": "band gap", "method": {"name": "HSE06, without phonons or spin–orbit coupling", "program": "dft", "known_error": "In our tests on seven magnetic oxides of Ti or V, HSE06's gap was 0.9 to 2.2 eV wider than the measured one."}, "notes": ["The least direct gap is taken within one spin.", "HSE06's band edges were sought on its k-mesh, at points where the ground state's bands lie at or near their edges, and where its own levels pointed to a narrower gap. So a place that symmetry doesn't fix is usually taken from those bands, and is only rough.", "Excitations within a partly filled d shell can absorb light far below this gap.", "Coordinates of k are in the reciprocal axes of the conventional cell.", "The remaining notes are on the crystal's structure and ground state.", "r²SCAN+U can choose the wrong magnetic order, or give one to a crystal that really has none.", "A U can give moments to a compound with one d electron that really has none, as it does the metal SrVO₃, and VO₂, whose ions really pair.", "With a U, an order of the d orbitals can distort a crystal far more than it really does."], "caution": "The crystal's structure or ground state is in some doubt; see the notes after the results.", "values": {"band_gap_eV": 2.63, "gap_type": "indirect", "valence_top_at": "near k = (0, 0.67, 0)", "conduction_bottom_at": "zone-boundary point k = (0.5, 0.5, −0.5)", "least_direct_gap_eV": 2.69, "least_direct_gap_at": "zone-boundary point k = (0, 1, 0)", "sizes_of_the_largest_moments_within_atomic_spheres_μB": {"V": 0.72}}, "structure": {"cell": {"a": 5.178, "b": 8.673, "c": 10.041, "beta": 91.82}, "sites": [["Ca", "4a", 0, 0.0003, 0], ["V", "4a", 0.0019, 0.329, 0.7787], ["Mo", "4a", 0.0148, 0.3305, 0.2357], ["O", "4a", 0.1198, 0.4881, 0.3655], ["O", "4a", 0.1818, 0.1897, 0.8616], ["O", "4a", 0.1871, 0.1842, 0.3637], ["O", "4a", 0.3123, 0.3148, 0.1465], ["O", "4a", 0.3205, 0.3223, 0.657], ["O", "4a", 0.3666, 0.0025, 0.6521]], "relaxed_in": "r²SCAN+U (U = 1 eV on V and 2.7 eV on Mo)", "starting_structure": "a calculated one from the Alexandria database"}, "ground_state": {"method": "r²SCAN+U", "program": "dft", "energy_above_hull_meV_per_atom": 93, "band_gap_eV": 1.23, "magnetic_order": "ferromagnetic", "kind_of_order_is_decided_in_this_method": false}, "notes_on_the_results": {"notes": ["Both edges belong to the majority spin.", "The remaining notes are on the crystal's structure and ground state.", "The crystal's relaxation began in space group P-31c with 18 atoms in the primitive cell, and didn't keep that symmetry.", "The magnetic order is undecided, since the lowest states are too close to rank with confidence."]}, "run_times": {"this_property": ["HSE06 single point with band energies (18 atoms, 30 k-points, bands at 7 k-points, spin-polarised): 63 s on 16 vCPUs (AMD EPYC)."]}}